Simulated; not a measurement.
{"formula": "Zr2NiRuSb2", "space_group": "I-42d", "property": "dielectric response", "method": {"name": "r²SCAN perturbation theory, at 0 K", "program": "our DFT code"}, "notes": ["In our tests on crystals that have gaps under 1.5 eV and no Pb or Bi, the electronic permittivity was up to 40% off.", "The indices and the reflectance, at normal incidence, hold well below the gap and above the vibrations, and the polarisability is by Clausius and Mossotti's relation. A single permittivity is a mean over directions, and the single index and the reflectance follow from the mean electronic permittivity. The principal indices are listed lowest first, and the birefringence is their spread.", "Tensors have x along a and y in the plane of a and b, and a Born tensor is that of the atom at its site's listed position, with a row for each direction of the field.", "The listed frequencies are harmonic, at Γ and transverse, with each degenerate set given once. Stability away from Γ wasn't calculated.", "The static permittivity is for a cell that keeps its shape, so it leaves out any part from a piezoelectric strain.", "The values leave out spin–orbit coupling."], "caution": "Some of these results are doubtful; see the notes after them.", "structure": {"cell": {"a": 6.215, "c": 12.415}, "sites": [["Zr", "8d", 0.2473, 0.25, 0.125], ["Ni", "4a", 0, 0, 0], ["Ru", "4b", 0, 0, 0.5], ["Sb", "8d", 0.7535, 0.25, 0.125]], "relaxed_in": "r²SCAN", "starting_structure": "a calculated one from the Open Quantum Materials Database"}, "values": {"static_permittivity": 25.4, "electronic_permittivity": 17.5, "ionic_permittivity": 7.88, "refractive_index": 4.18, "principal_refractive_indices": [4.178, 4.178, 4.184], "birefringence": 0.005, "reflectance_below_the_gap": 0.377, "electronic_polarisability_Å3_per_formula_unit": 24.2, "static_permittivity_tensor": [[25.1, 0, 0], [0, 25.1, 0], [0, 0, 25.8]], "electronic_permittivity_tensor": [[17.5, 0, 0], [0, 17.5, 0], [0, 0, 17.5]], "born_charges_e": [{"site": "Zr", "mean": 3.15, "tensor": [[2.99, 0, 0], [0, 3.23, -0.26], [0, -0.5, 3.22]]}, {"site": "Ni", "mean": -3.4, "tensor": [[-3.44, 0.1, 0], [-0.1, -3.44, 0], [0, 0, -3.32]]}, {"site": "Ru", "mean": -6.41, "tensor": [[-6.33, -0.09, 0], [0.09, -6.33, 0], [0, 0, -6.57]]}, {"site": "Sb", "mean": 1.76, "tensor": [[1.83, 0, 0], [0, 1.71, -0.12], [0, -0.26, 1.72]]}], "infrared_active_frequencies_cm-1": [111, 114, 145, 162, 167, 178, 186, 192, 196, 209, 215, 216, 223, 224], "permittivity_that_each_adds": [0.15, 0.0, 0.11, 0.08, 0.03, 0.09, 0.14, 0.13, 0.12, 0.37, 1.62, 2.28, 1.97, 0.79], "other_optical_frequencies_cm-1": [91, 110, 115, 125, 162, 217, 217, 225, 230, 238], "highest_polar_longitudinal_frequency_cm-1": 261}, "ground_state": {"method": "r²SCAN", "program": "our DFT code", "energy_above_hull_meV_per_atom": 0, "magnetic_order": "none"}, "repeats": [{"of": "the dielectric response", "report": ["The electronic permittivity wasn't repeated. In r²SCAN the least direct gap is only 0.90 eV, and under 1 eV VASP's response needs more k-points than we give it time for. The repeat of the ions' part gave nothing.", "The Born charges weren't repeated either, so only the lowest and highest transverse frequencies count as repeated.", "VASP calculated the vibrations at Γ from displacements in r²SCAN, for the crystal as our DFT code relaxed it.", "Optical vibrations at Γ run from 91 to 239 cm⁻¹, and number 33. The lowest one's kinetic energy is 62% Sb and 38% Zr, and the highest one's 63% Zr and 37% Sb. In a polar crystal these are the transverse frequencies."], "run_times": {"this_calculation": ["Our DFT code, r²SCAN DFPT Γ-point phonons with their ground state (12 atoms, 5×5×5 k-mesh): 82 s on 16 vCPUs (Intel Xeon)."]}}], "notes_on_the_results": {"notes": ["The k-mesh may be coarse for the vibrations. It wasn't refined further, since a small error in their forces would change the static permittivity by under 4%.", "The least direct gap is only 0.90 eV in r²SCAN, whose gaps are usually too narrow, so the electronic permittivity and the figures that grow with it may be too large. In our tests r²SCAN's ε∞ was 7% above measurement in GaAs, but 29% in Cu₂O, whose band edge has d states.", "Of the 7.88 that the ions add to the mean permittivity, 2.28 comes from the vibration at 216 cm⁻¹ (kinetic energy 46% Zr, 20% Ru, 17% Sb and 17% Ni), 1.97 from that at 223 cm⁻¹ (54% Ru, 27% Zr and 19% Sb) and 1.62 from that at 215 cm⁻¹ (44% Ni, 40% Zr and 10% Ru). The lowest vibration that adds 0.1 or more is at 111 cm⁻¹ (62% Sb and 34% Zr), and adds 0.15. The polar vibrations' mean frequency, weighted by what each adds and taken over inverse squares, is 207 cm⁻¹.", "The lowest optical vibration's kinetic energy is 62% Sb and 38% Zr, and the highest one's 63% Zr and 37% Sb.", "The remaining notes are on the crystal's structure and ground state.", "Without spin–orbit coupling, a narrow gap in r²SCAN of a compound of Sb, Te, Hg or Tl can be too wide as well as too narrow."], "on_the_method": {"known_error": "In our tests against measurements, in r²SCAN, electronic permittivities over 5, in transition metals' compounds, were typically 16% too high (12 crystals), and static ones from 20 to 40 were 16% off (20, mostly measured at room temperature)."}}, "run_times": {"this_property": ["Our DFT code, r²SCAN DFPT Γ-point phonons, permittivity and Born charges with their ground state (12 atoms, 5×5×5 k-mesh, further k-points of its own for the field's response): 71 s on 16 vCPUs (Intel Xeon)."]}}